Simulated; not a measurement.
{"material": "amorphous SiO₂/largely crystalline HfO₂ with an oxide layer of 75% Sc and 25% P", "family": "dipole layers between amorphous silica and largely crystalline hafnia", "design": {"dopant": "P", "codopant": "Sc", "share": 75}, "added_cations_1e14_per_cm2": {"P": 1.81, "Sc": 5.44}, "method": "Learned potentials made this structure. NEP89 quenched the two films, and PET-MAD relaxed them, and then, with every mass set to 25 u, melted the middle of the stack at 5000 K, held it at 3200 K for 4.5 ps, cooled it to 1400 K in 9 ps and then to 100 K, and relaxed it. r²SCAN at 500 eV (PAW, Γ point, dipole correction) then relaxed it for up to 12 steps, towards 0.12 eV/Å. Atoms tagged 0 stayed where the potentials put them, and those tagged 2 moved as one body. The undoped stacks' and crystalline oxides' values were calculated beforehand in the DFT code, with the same PAW files. A threshold shift is the vacuum step of a blank, which is the same stack with a layer of HfO₂, less this stack's. In trials with P alone, no chain of bonds joined the silica to the hafnia in 3 of 16 cells. The shift of such a cell is that of two separate faces with the oxide between them, and not of a bonded gate stack.", "check_against_measurements": "This method missed its check: for six elements, differences between mean shifts were 0.32 V off, where 0.25 was allowed and predicting no change gives 0.44. That supports a large change's direction, and not its size. The other quantities are unchecked. No measured shift was compared for P. Measured with Sc alone, in other stacks: −0.05 V for a whole film of its oxide, with fixed charge taken out (Adachi et al., ECS Transactions 11(4), 157, 2007).", "limits": "There is no silicon channel, gate metal or fixed charge, and the layer was put at the interface by hand. The potentials have no explicit long-range electrostatics. PET-MAD's energies favour large dipoles more than r²SCAN's do, so it probably exaggerates differences between layers. The slab's free faces can set its gap. The melt's height is fixed by an assumed volume for each oxide, which the added thickness mostly repeats.", "note": "This is one small glass. Its step scatters from glass to glass by 0.6 to 1.2 V, depending on the layer, so only the mean of many is a prediction. A state's shares are as the DFT code divides it among the atoms, and another division would give other shares.", "zero_of_the_shifts": "The blank only adds HfO₂ to HfO₂, which should shift nothing, yet its vacuum step lies 0.26 ± 0.05 V from that of the stack with no layer, for an unknown cause. So the zero of these shifts is unsure by about that much, and those from the blank were mostly more negative than the measured ones. This layer's mean shift is negative from the blank and positive from the stack with no layer, so the calculation doesn't show which way it moves a threshold.", "threshold_shift_of_all_cells_V": {"mean": -0.219, "standard_error": 0.077, "cells": 128, "mean_from_the_stack_with_no_layer": 0.046}, "r2SCAN": {"vacuum_step_hafnia_less_silica_eV": -1.792, "slab_gap_eV": 3.989, "highest_filled_state_shares": {"O": 0.94, "Si": 0.0, "Hf": 0.05, "Sc": 0.0, "P": 0.0}, "lowest_empty_state_shares": {"O": 0.45, "Si": 0.0, "Hf": 0.53, "Sc": 0.01, "P": 0.0}, "threshold_shift_V": -0.065, "largest_force_left_eV_per_angstrom": 0.083, "dopants": {"P": {"effective_coordination_number": 3.93, "oxygen_bond_angstrom": 1.534, "share_of_its_oxygens_on_Si": 0.0, "share_of_its_oxygens_on_Hf": 0.88}, "Sc": {"effective_coordination_number": 4.16, "oxygen_bond_angstrom": 2.022, "share_of_its_oxygens_on_Si": 0.3, "share_of_its_oxygens_on_Hf": 0.6}}, "Si_O_Si_bridges": 45, "oxygens_on_one_Si": 6, "O_O_bonds": 0}, "structure_from_the_learned_potentials": {"cell_angstrom": [10.5, 10.5, 29.0], "elements": "O O Si O Si O O O O O Si Si O O O O O O O Si O O Si O O O O O Si O O O O Si O Si O Si O O Si O O O Si O O O Si O Si Si Si Si Si O O O O O O O O O Si Si Si Si O Si O Si Hf O O O Hf Hf O O O O O O Hf Hf O O O O O O O O O O O O O O O Hf Hf O O Hf Hf O O Hf Hf O O O Hf O O Hf Hf Hf O Hf O O O O O Hf O O Hf Hf O Hf O O O O Hf Hf O O Hf Hf O O Sc P O O O O O Sc Sc O O O P Sc Sc Sc O O O O", "tags": "0001001101111000001110110011010100000101011001001011111111001111100000001122122121212221211112212222221121111222212211221121211222112111121211121111111111111111111111", "positions_angstrom": [[3.497, 2.172, 6.141], [4.709, 10.22, 8.468], [0.591, 2.062, 8.503], [7.405, 2.516, 9.24], [2.102, 1.363, 6.152], [1.678, 7.81, 5.044], [0.817, 2.2, 10.1], [3.049, 3.274, 11.273], [9.574, 1.588, 8.16], [10.362, 8.694, 11.462], [6.845, 3.967, 9.582], [1.038, 0.519, 13.433], [5.594, 3.874, 10.58], [1.025, 2.388, 5.486], [9.637, 4.157, 6.234], [4.038, 8.484, 5.696], [7.383, 0.137, 8.11], [5.687, 0.768, 6.301], [4.718, 7.515, 10.731], [4.13, 4.443, 10.985], [10.278, 6.21, 10.188], [10.448, 8.305, 8.776], [4.554, 1.014, 9.43], [8.676, 0.477, 10.43], [1.365, 6.654, 7.424], [8.922, 6.267, 7.855], [8.081, 4.803, 10.197], [2.323, 7.75, 9.695], [2.509, 8.99, 5.802], [8.295, 7.53, 10.029], [2.26, 10.498, 5.276], [3.051, 1.01, 9.925], [4.19, 7.248, 8.072], [8.236, 1.189, 8.978], [9.948, 6.637, 5.509], [6.011, 10.142, 7.443], [7.526, 5.428, 5.815], [3.732, 6.965, 9.573], [5.747, 3.474, 6.216], [1.453, 6.948, 16.559], [4.978, 2.168, 6.756], [7.365, 2.519, 15.65], [9.933, 0.476, 12.945], [4.911, 2.234, 8.399], [9.001, 5.64, 6.363], [7.416, 1.427, 12.473], [5.216, 6.1, 6.176], [1.629, 1.094, 7.7], [8.557, 0.366, 12.051], [0.963, 3.523, 7.863], [4.709, 7.013, 12.282], [8.802, 6.048, 9.472], [5.798, 1.155, 12.339], [2.197, 1.937, 10.912], [9.918, 7.844, 10.23], [3.567, 5.363, 9.774], [3.633, 7.76, 13.19], [1.89, 1.009, 12.169], [6.573, 4.87, 8.269], [2.074, 9.091, 7.354], [5.056, 2.138, 13.344], [5.476, 1.115, 10.744], [7.977, 9.422, 12.734], [5.494, 10.108, 12.802], [6.484, 8.985, 13.36], [6.244, 4.941, 6.662], [4.938, 7.596, 6.704], [1.471, 7.997, 8.35], [6.199, 8.6, 6.976], [1.042, 6.544, 5.825], [1.518, 5.007, 5.541], [0.704, 3.779, 6.261], [9.897, 8.908, 19.542], [1.633, 1.965, 17.102], [6.349, 6.497, 22.141], [9.849, 3.974, 21.951], [5.014, 5.019, 18.477], [8.098, 5.382, 22.433], [8.094, 9.261, 23.887], [6.213, 8.761, 14.953], [6.349, 3.973, 21.949], [7.984, 8.145, 19.688], [2.848, 6.496, 22.143], [2.834, 0.131, 18.351], [4.598, 5.383, 22.433], [1.097, 0.134, 22.419], [8.102, 6.822, 23.953], [8.46, 5.363, 20.258], [9.848, 1.254, 22.133], [5.984, 9.659, 18.096], [10.212, 10.027, 18.006], [1.024, 2.616, 19.898], [4.361, 5.061, 20.345], [4.596, 9.262, 23.891], [4.598, 6.821, 23.956], [1.021, 5.145, 20.282], [6.345, 9.225, 21.938], [4.596, 4.008, 23.902], [9.848, 6.499, 22.131], [4.596, 1.566, 23.948], [9.848, 9.228, 21.936], [6.349, 7.972, 23.524], [6.011, 8.57, 19.842], [4.648, 10.314, 20.267], [2.848, 9.223, 21.937], [7.982, 6.325, 18.532], [9.791, 3.859, 19.9], [1.02, 10.338, 20.278], [4.276, 2.844, 18.999], [1.097, 5.382, 22.432], [9.848, 7.97, 23.518], [1.099, 4.008, 23.904], [1.098, 1.566, 23.95], [5.677, 5.252, 14.748], [2.848, 7.971, 23.524], [2.847, 1.249, 22.132], [6.066, 6.613, 19.245], [4.827, 1.01, 18.45], [9.848, 2.715, 23.531], [6.348, 2.715, 23.53], [0.605, 6.964, 14.078], [2.369, 7.659, 14.715], [8.097, 4.008, 23.906], [9.75, 7.304, 18.051], [2.846, 3.972, 21.948], [4.137, 8.101, 18.896], [2.784, 5.058, 18.338], [4.596, 0.133, 22.417], [1.093, 6.821, 23.953], [6.348, 1.249, 22.135], [0.803, 1.097, 18.559], [2.71, 3.809, 19.915], [8.098, 1.566, 23.952], [2.783, 9.203, 19.815], [3.432, 8.996, 15.924], [8.651, 5.291, 15.658], [9.998, 4.77, 18.054], [1.096, 9.261, 23.89], [1.097, 6.207, 18.384], [8.098, 0.136, 22.418], [6.794, 1.598, 18.638], [8.374, 0.192, 20.06], [5.228, 8.423, 16.731], [2.848, 2.715, 23.527], [6.967, 4.536, 17.917], [9.256, 2.08, 18.433], [10.029, 8.521, 13.356], [8.088, 1.566, 19.415], [4.596, 1.178, 16.447], [3.164, 5.687, 14.847], [1.277, 9.458, 13.943], [1.258, 7.855, 19.566], [6.225, 7.427, 12.856], [10.054, 6.706, 15.799], [8.399, 3.626, 16.755], [4.585, 6.37, 16.769], [8.798, 7.825, 14.762], [4.408, 5.414, 12.254], [4.405, 5.311, 15.602], [7.235, 6.635, 15.029], [2.642, 0.647, 16.076], [5.535, 2.579, 15.216], [6.985, 7.244, 16.882], [8.175, 2.639, 20.476], [4.407, 3.983, 16.384], [1.466, 1.389, 14.673]]}, "structure_after_r2SCAN": {"cell_angstrom": [10.5, 10.5, 29.0], "elements": "O O Si O Si O O O O O Si Si O O O O O O O Si O O Si O O O O O Si O O O O Si O Si O Si O O Si O O O Si O O O Si O Si Si Si Si Si O O O O O O O O O Si Si Si Si O Si O Si Hf O O O Hf Hf O O O O O O Hf Hf O O O O O O O O O O O O O O O Hf Hf O O Hf Hf O O Hf Hf O O O Hf O O Hf Hf Hf O Hf O O O O O Hf O O Hf Hf O Hf O O O O Hf Hf O O Hf Hf O O Sc P O O O O O Sc Sc O O O P Sc Sc Sc O O O O", "tags": "0001001101111000001110110011010100000101011001001011111111001111100000001122122121212221211112212222221121111222212211221121211222112111121211121111111111111111111111", "positions_angstrom": [[3.497, 2.172, 6.141], [4.709, 10.22, 8.468], [0.591, 2.062, 8.503], [7.408, 2.525, 9.243], [2.102, 1.363, 6.152], [1.678, 7.81, 5.044], [0.819, 2.223, 10.095], [3.052, 3.311, 11.277], [9.574, 1.588, 8.16], [10.266, 8.727, 11.48], [6.844, 3.976, 9.588], [0.992, 0.616, 13.415], [5.6, 3.913, 10.604], [1.025, 2.388, 5.486], [9.637, 4.157, 6.234], [4.038, 8.484, 5.696], [7.383, 0.137, 8.11], [5.687, 0.768, 6.301], [4.666, 7.584, 10.775], [4.136, 4.49, 11.014], [10.252, 6.243, 10.218], [10.448, 8.305, 8.776], [4.554, 1.021, 9.43], [8.642, 0.504, 10.442], [1.365, 6.654, 7.424], [8.922, 6.267, 7.855], [8.082, 4.813, 10.199], [2.316, 7.764, 9.696], [2.509, 8.99, 5.802], [8.267, 7.546, 10.0], [2.26, 10.498, 5.276], [3.055, 1.028, 9.937], [4.19, 7.248, 8.072], [8.236, 1.189, 8.978], [9.948, 6.637, 5.509], [6.011, 10.142, 7.443], [7.526, 5.428, 5.815], [3.734, 7.002, 9.583], [5.747, 3.474, 6.216], [1.285, 7.277, 16.659], [4.978, 2.168, 6.756], [7.082, 2.832, 15.794], [9.88, 0.578, 12.94], [4.911, 2.234, 8.399], [9.001, 5.64, 6.363], [7.383, 1.557, 12.471], [5.216, 6.1, 6.176], [1.629, 1.094, 7.7], [8.495, 0.465, 12.057], [0.963, 3.523, 7.863], [4.635, 7.093, 12.332], [8.794, 6.062, 9.473], [5.759, 1.313, 12.342], [2.202, 1.974, 10.904], [9.882, 7.87, 10.226], [3.586, 5.404, 9.797], [3.548, 7.817, 13.256], [1.866, 1.046, 12.154], [6.573, 4.87, 8.269], [2.074, 9.091, 7.354], [5.038, 2.345, 13.317], [5.474, 1.167, 10.745], [7.878, 9.552, 12.763], [5.403, 10.294, 12.863], [6.374, 9.152, 13.397], [6.244, 4.941, 6.662], [4.938, 7.596, 6.704], [1.471, 7.997, 8.35], [6.199, 8.6, 6.976], [1.042, 6.544, 5.825], [1.518, 5.007, 5.541], [0.704, 3.779, 6.261], [9.718, 9.245, 19.649], [1.359, 2.172, 17.076], [6.16, 6.826, 22.255], [9.66, 4.303, 22.066], [4.829, 5.368, 18.598], [7.909, 5.711, 22.548], [7.905, 9.59, 24.001], [6.082, 8.96, 14.994], [6.159, 4.302, 22.064], [7.796, 8.495, 19.786], [2.659, 6.826, 22.257], [2.642, 0.452, 18.439], [4.408, 5.712, 22.547], [0.908, 0.463, 22.533], [7.912, 7.151, 24.068], [8.278, 5.705, 20.366], [9.658, 1.583, 22.247], [5.785, 9.986, 18.179], [10.002, 10.363, 18.122], [0.846, 2.967, 19.934], [4.182, 5.396, 20.46], [4.406, 9.591, 24.005], [4.409, 7.15, 24.071], [0.83, 5.487, 20.395], [6.156, 9.554, 22.052], [4.407, 4.337, 24.017], [9.659, 6.829, 22.246], [4.407, 1.895, 24.062], [9.659, 9.557, 22.05], [6.16, 8.301, 23.638], [5.83, 8.922, 19.94], [4.452, 10.658, 20.371], [2.659, 9.552, 22.051], [7.801, 6.676, 18.647], [9.608, 4.21, 20.008], [0.835, 10.677, 20.384], [4.032, 3.146, 19.1], [0.908, 5.711, 22.546], [9.659, 8.299, 23.633], [0.91, 4.337, 24.018], [0.908, 1.895, 24.064], [5.476, 5.567, 14.842], [2.659, 8.3, 23.638], [2.658, 1.578, 22.246], [5.874, 6.976, 19.338], [4.626, 1.338, 18.534], [9.659, 3.045, 23.646], [6.158, 3.044, 23.644], [0.479, 7.113, 14.161], [2.24, 7.854, 14.773], [7.907, 4.337, 24.02], [9.576, 7.636, 18.173], [2.657, 4.302, 22.062], [3.936, 8.438, 19.001], [2.611, 5.406, 18.452], [4.407, 0.462, 22.532], [0.904, 7.15, 24.068], [6.158, 1.578, 22.25], [0.616, 1.426, 18.631], [2.526, 4.16, 20.031], [7.908, 1.895, 24.066], [2.6, 9.543, 19.927], [3.292, 9.246, 15.962], [8.442, 5.556, 15.807], [9.819, 5.112, 18.161], [0.907, 9.59, 24.004], [0.916, 6.552, 18.494], [7.908, 0.465, 22.532], [6.576, 1.94, 18.8], [8.177, 0.536, 20.172], [5.089, 8.725, 16.807], [2.658, 3.044, 23.642], [6.774, 4.875, 18.068], [9.027, 2.424, 18.53], [9.914, 8.64, 13.378], [7.89, 1.915, 19.54], [4.4, 1.471, 16.53], [2.954, 5.864, 15.001], [1.18, 9.565, 13.945], [1.08, 8.195, 19.676], [6.133, 7.585, 12.911], [9.914, 6.907, 15.87], [8.144, 3.917, 16.907], [4.402, 6.683, 16.857], [8.678, 8.033, 14.836], [4.392, 5.479, 12.285], [4.231, 5.585, 15.73], [7.074, 6.896, 15.133], [2.485, 0.842, 16.161], [5.306, 2.843, 15.237], [6.82, 7.558, 16.98], [8.005, 2.975, 20.608], [4.283, 4.27, 16.523], [1.462, 1.507, 14.625]]}, "run_times": ["melt and quench of 2 cells with the learned potential PET-MAD, 64 runs (166 atoms): 2,189 to 5,757 s each on 4 vCPUs (AMD EPYC, Intel Xeon).", "r²SCAN relaxation, 128 runs (166 atoms): 149 to 872 s each on 16 vCPUs (AMD EPYC, Intel Xeon).", "HSE06 single point, 4 runs (166 atoms): 520 to 951 s each on 16 vCPUs (AMD EPYC, Intel Xeon)."]}